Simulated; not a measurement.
{"formula": "Li2BaBr4", "space_group": "I-42d", "property": "band gap", "method": {"name": "HSE06, without phonons or spin–orbit coupling, but for the values that name the coupling", "program": "dft"}, "notes": ["The change that spin–orbit coupling makes to the gap is from HSE06 made self-consistent with it."], "values": {"band_gap_eV": 5.77, "gap_type": "direct", "valence_top_at": "Γ", "conduction_bottom_at": "Γ", "least_direct_gap_eV": 5.77, "band_gap_with_spin_orbit_eV": 5.64, "least_direct_gap_with_spin_orbit_eV": 5.64}, "structure": {"cell": {"a": 10.044, "c": 8.207}, "sites": [["Li", "8d", 0.4385, 0.25, 0.125], ["Ba", "4a", 0, 0, 0], ["Br", "16e", 0.0375, 0.6926, 0.9069]], "relaxed_in": "r²SCAN+rVV10", "starting_structure": "a calculated one from the Alexandria database"}, "ground_state": {"method": "r²SCAN+rVV10", "program": "dft", "energy_above_hull_meV_per_atom": 54, "band_gap_eV": 5.18, "magnetic_order": "none"}, "notes_on_the_results": {"on_the_method": {"known_error": "In our tests on ten ionic halides to which it gave 4 to 6 eV, HSE06 was 1.1 to 2.6 eV narrower than the measured band gap."}}, "run_times": {"this_property": ["HSE06 single point with band energies, 2 runs (14 atoms): 7 s (2×2×2 k-mesh, bands at 1 k-point) and 32 s (3×3×3 k-mesh, bands at 4 k-points) on 16 vCPUs (Intel Xeon).", "r²SCAN+SOC single point with band energies (14 atoms, 3×3×3 k-mesh, with a search for the band edges over many further k-points): 17 s on 16 vCPUs (Intel Xeon).", "HSE06+SOC single point (14 atoms, 2×2×2 k-mesh): 59 s on 16 vCPUs (Intel Xeon).", "r²SCAN single point, 2 runs (14 atoms): 13 s (3×3×3 k-mesh) and 28 s (5×5×5 k-mesh) on 4 vCPUs (Intel Xeon).", "r²SCAN single point with band energies (14 atoms, 3×3×3 k-mesh, bands at 38 k-points): 11 s on 16 vCPUs (Intel Xeon).", "r²SCAN single point with band energies (14 atoms, 3×3×3 k-mesh, bands at 3 k-points): 13 s on 4 vCPUs (Intel Xeon).", "Together these used 37 vCPU-minutes."]}}